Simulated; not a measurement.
{"formula": "SrFe3Si2", "space_group": "P6_3/mmc", "property": "plasma frequency and Fermi velocity", "method": {"name": "r²SCAN", "program": "The DFT code and BoltzTraP2 26.3.1", "known_error": "In our tests on 28 metals, its plasma frequencies missed the measured ones by 13% in the median and were mostly too high, most of all in the magnets Fe and FeSn, at 1.7 and 2.6 times the measured."}, "notes": ["BoltzTraP2 interpolated the bands from 224 irreducible k-points. The sums over the Fermi surface are at 300 K, without spin–orbit coupling. The plasma frequency is Drude's, unscreened. All electrons are taken to have one mean free path λ, which isn't calculated. Correlations that make electrons heavier are left out.", "These are the figures of the magnetic order that is given, and can change much with that order.", "The remaining notes are on the crystal's structure and ground state.", "r²SCAN puts the magnetic metals Cr, Fe and Co too low in energy beside many of their compounds, so one that has been made can seem unstable, most of all where that element is among its competing phases.", "r²SCAN can give a metal moments that are too large, or that the real one lacks, and can choose the wrong order."], "caution": "The crystal's structure or ground state is in some doubt; see the notes after the results.", "structure": {"cell": {"a": 3.996, "c": 14.609}, "sites": [["Sr", "2b", 0, 0, 0.25], ["Fe", "2a", 0, 0, 0], ["Fe", "4f", "1/3", "2/3", 0.0653], ["Si", "4f", "1/3", "2/3", 0.5943]], "relaxed_in": "r²SCAN", "starting_structure": "a calculated one from the Alexandria database"}, "values": {"plasma_frequency_eV": 4.34, "rms_fermi_velocity_1e5_m_per_s": 5.11, "resistivity_times_mean_free_path_1e-16_ohm_m2": 14.9, "lowest_plasma_frequency_eV": 1.15, "highest_plasma_frequency_eV": 5.25, "resistivity_times_mean_free_path_along_best_axis_1e-16_ohm_m2": 10.3, "resistivity_times_mean_free_path_along_worst_axis_1e-16_ohm_m2": 129, "spin_polarisation_of_current_percent": 41}, "ground_state": {"method": "r²SCAN", "program": "dft", "energy_above_hull_meV_per_atom": 22, "magnetic_order": "ferromagnetic", "kind_of_order_is_decided_in_this_method": false}, "notes_on_the_results": {"notes": ["The plasma frequency is 5.25 eV in the ab plane and 1.15 along c, with a root mean square of 4.34.", "The resistivity times λ is 10.3 × 10⁻¹⁶ Ω m² in the ab plane and 129 along c, with a harmonic mean of 14.9.", "The mean plasma frequency is 3.65 eV for the majority spin and 2.35 eV for the minority spin, which add in squares. In these sums the two spins have 0.18 and 0.29 states per eV and atom, with root-mean-square velocities of 6.89 and 3.54 × 10⁵ m/s. With one relaxation time, the current's spin polarisation is 41%, in favour of the majority spin.", "The remaining notes are on the crystal's structure and ground state.", "The magnetic order is undecided, since the lowest states are too close to rank with confidence."]}, "run_times": {"this_property": ["r²SCAN single point with band energies, 5 runs (12 atoms, 588 k-points, spin-polarised): from 21 s (bands at 57 k-points) to 39 s (bands at 320 k-points) on 16 vCPUs (AMD EPYC), summing to 2.7 min.", "BoltzTraP2, band interpolation and Boltzmann transport, 3 runs (12 atoms, 19 bands): from 8 s (224 irreducible k-points) to 14 s (57 irreducible k-points) on 4 vCPUs (AMD EPYC), summing to 31 s.", "Together these used 46 vCPU-minutes."]}}